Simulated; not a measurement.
{"formula": "BaMg5Bi4", "space_group": "P-3m1", "property": "band gap under pressure", "method": {"name": "r²SCAN+rVV10, from cells of slightly less and more volume with the shape and atoms relaxed, at 0 K", "program": "dft", "known_error": "In our tests of r²SCAN on nine mostly stiff crystals without moments, the gap's dE/d ln V was on average 1.0 eV from the measured one and its dE/dP 7 meV per GPa, though a soft crystal's error per GPa can be many times that."}, "notes": ["The remaining notes are on the crystal's structure and ground state.", "Without spin–orbit coupling, the gap in r²SCAN+rVV10 of a compound of Pb, Bi or Po can be far wider than the real one, as it is in PbTe and Bi₂Te₃.", "With spin–orbit coupling a gap in r²SCAN+rVV10 is usually too narrow, so it needn't be nearer the real one than the gap without."], "caution": "Some of these results are doubtful; see the notes after them.", "values": {"gap_slope_with_pressure_meV_per_GPa": 14.0, "gap_slope_with_log_volume_eV": -0.55, "least_direct_gap_slope_with_log_volume_eV": -3.57, "hydrostatic_bulk_modulus_GPa": 39.3}, "structure": {"cell": {"a": 4.756, "c": 15.643}, "sites": [["Ba", "1a", 0, 0, 0], ["Mg", "1b", 0, 0, 0.5], ["Mg", "2d", "1/3", "2/3", 0.2048], ["Mg", "2d", "1/3", "2/3", 0.67], ["Bi", "2d", "1/3", "2/3", 0.3962], ["Bi", "2d", "1/3", "2/3", 0.8581]], "relaxed_in": "r²SCAN+rVV10", "starting_structure": "a calculated one, made by putting other elements into a structure from the Materials Project or the Crystallography Open Database and relaxing it with the learned potential PET-OMat"}, "ground_state": {"method": "r²SCAN+rVV10", "program": "dft", "energy_above_hull_meV_per_atom": 7, "band_gap_eV": 0.55, "band_gap_with_spin_orbit_eV": 0.0, "magnetic_order": "none"}, "notes_on_the_results": {"notes": ["With 2% less and more volume (steps of 0.02 in ln V), and the shape and atoms relaxed, the pressure changes by +0.82 and −0.75 GPa, which is a bulk modulus of 39.3 GPa. Each 1% of volume changes a by 0.33% and c by 0.34%.", "The r²SCAN+rVV10 gap changes by +10 meV when squeezed and by −12 meV when stretched, so dE/d ln V is −0.55 eV and dE/dP is 14.0 meV per GPa.", "The least direct gap changes by +72 meV when squeezed and by −71 meV when stretched, so its dE/d ln V is −3.57 eV and its dE/dP is 90.8 meV per GPa.", "A slope of under 1 eV in the volume is within the method's error, so even its sign is unsure.", "Spin–orbit coupling closes the gap in r²SCAN+rVV10, so these values, which leave it out, may be far off."]}, "run_times": {"this_property": ["r²SCAN+rVV10 relaxation in a fixed cell, 5 runs (10 atoms, 144 k-points): from 7 s (2 steps) to 9 s (4 steps) on 16 vCPUs (AMD EPYC), summing to 41 s.", "r²SCAN+rVV10 single point with band energies, 3 runs (10 atoms, 98 k-points, bands at 14 k-points): 11 to 13 s each on 4 vCPUs (AMD EPYC), summing to 36 s.", "Together these used 13 vCPU-minutes."]}}